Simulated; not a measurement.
{"formula": "SrMnO3", "space_group": "Pm-3m", "property": "altermagnetism and spin splitting", "method": {"name": "r²SCAN+U (U = 1.7 eV on Mn)", "program": "dft", "known_error": "Its classing of a given order agreed with a second analysis for all 137 antiferromagnets in our tests, so it is as sure as the calculated order and structure."}, "notes": ["In the calculated order, spins are opposed in all of the Mn–Mn pairs at 3.80 Å and in none at 5.37 Å. The real crystal's pattern can be another.", "The remaining notes are on the crystal's structure and ground state.", "In our tests on oxides, the gap in r²SCAN with a U missed measured ones by 0.5 eV on average, and was about as often too wide as too narrow.", "r²SCAN+U can choose the wrong magnetic order, or give one to a crystal that really has none."], "structure": {"cell": {"a": 3.798}, "sites": [["Sr", "1a", 0, 0, 0], ["Mn", "1b", 0.5, 0.5, 0.5], ["O", "3c", 0, 0.5, 0.5]], "relaxed_in": "r²SCAN+U (U = 1.7 eV on Mn)", "starting_structure": "a calculated one from the Open Quantum Materials Database"}, "values": {"is_altermagnet": false, "largest_spin_moment_within_a_sphere_μB": 2.51}, "measured": ["Measured: ordered moment 2.6 μB (for Mn, 77 K, neutron diffraction).", "Measured: ordered moment 2.6 μB (cubic, for Mn, 77 K)."], "ground_state": {"method": "r²SCAN+U", "program": "dft", "energy_above_hull_meV_per_atom": 40, "magnetic_order": "antiferromagnetic"}, "notes_on_the_results": {"notes": ["It isn't an altermagnet, since a translation takes one spin's atoms to the other's, which makes the two spins' bands the same at every k-point. None of the orders that were searched is one.", "The remaining notes are on the crystal's structure and ground state.", "The crystal's relaxation began in space group R-3c with 10 atoms in the primitive cell, and ended within 0.03 Å of the higher symmetry of space group Pm-3m.", "The crystal lies 40 meV per atom above another structure of this formula, one from the Materials Project in space group C222_1."]}}